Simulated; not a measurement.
{"formula": "EuB6", "space_group": "Pm-3m", "property": "relaxed structure and ground state", "method": {"name": "r²SCANh", "program": "dft", "in_general": "The crystal is relaxed with density functional theory in a plane-wave PAW code, using r²SCANh, a hybrid of r²SCAN with a tenth of exact exchange, with spin. DFT starts from a learned potential's guess (PET-MAD or PET-OMat) where that lies near the starting structure, and from the starting structure too where the guess goes far. A few collinear magnetic orders are tried wherever a moment survives, and the relaxation keeps the starting symmetry unless such an order lowers it. All this is at 0 K, for perfectly ordered crystals, without zero-point energy, spin–orbit coupling, a Hubbard U or long-range dispersion forces. Here r²SCAN relaxes each crystal first and searches its magnetic orders. r²SCANh then relaxes it again on a coarser k-mesh, and its energy is corrected to the usual mesh by the change that r²SCAN shows between the two. That leaves an error of about 2 meV per atom in an insulator, and up to 20 in a metal. Where both functionals give a crystal no moments and a gap of over 0.15 eV, and r²SCAN shows that the coarser mesh displaces its structure, that is corrected in the same way."}, "notes": ["Eu's 4f electrons are in the valence. Functionals often place such levels poorly, and we haven't tested r²SCANh on them.", "r²SCANh began from r²SCAN's result, and ran on a coarser k-mesh. Its energy is corrected to the usual mesh by the change that r²SCAN shows between the two, which in a metal leaves it uncertain by 5 to 20 meV per atom."], "values": {"volume_Å3_per_atom": 10.29, "density_g_per_cm3": 5.0, "formation_energy_eV_per_atom": -0.543, "band_gap_eV": 0.0, "magnetic_order": "ferromagnetic", "net_spin_moment_μB_per_formula_unit": 6.98, "largest_atomic_spin_moment_μB": 6.83}, "structure": {"cell": {"a": 4.161}, "sites": [["Eu", "1a", 0, 0, 0], ["B", "6f", 0.2025, 0.5, 0.5]], "relaxed_in": "r²SCANh", "starting_structure": "a measured one from the Crystallography Open Database", "before_relaxation": {"space_group": "Pm-3m", "cell": {"a": 4.19}, "sites": [["Eu", "1a", 0, 0, 0], ["B", "6f", 0.2043, 0.5, 0.5]]}}, "measured": ["Measured at an unlisted temperature: a = 4.190 Å (Tarascon et al., Solid State Communications, 1981; COD 1008905). The relaxed volume is 2.1% smaller. In the measured cell, the relaxed fractional coordinates put every atom within 0.01 Å of its measured place."], "notes_on_the_results": {"notes": ["Relaxed EuB₆: space group Pm-3m, 7 atoms in the primitive cell, 10.29 Å³ per atom, 5.00 g/cm³", "Neighbours: Eu has 24 B at 3.06 Å. B has 5 B (1 at 1.68 and 4 at 1.75 Å) and 4 Eu at 3.06 Å.", "Formation energy: −0.543 eV per atom, from distorted bcc Eu (space group Cmme, antiferromagnetic in the lowest state that our search found in r²SCANh) and α-rhombohedral B (space group R-3m).", "Magnetism: ferromagnetic, with a net moment of 6.98 μB per formula unit (μ₀M = 1.129 T). The moments within atomic spheres, whose radii are about 0.4 of each atom's shortest bond and so grow with it, are Eu 6.83 μB. r²SCAN searched the magnetic orders from four collinear starts, and its best with opposed spins was then relaxed in r²SCANh too. In r²SCANh that lies 7.8 meV per Eu above parallel spins, give or take 140 on these k-meshes, which is too little to rank them. In r²SCAN itself, the best order with opposed spins lies 3.8 meV per Eu above parallel spins.", "r²SCAN had relaxed the crystal to 10.23 Å³ per atom.", "Band gap (r²SCANh): none, so it is a metal."]}, "run_times": {"this_calculation": ["r²SCAN single point, 10 runs (spin-polarised): from 2 s (7 atoms, 128 k-points) to 16 s (7 atoms, 1,372 k-points) on 4 vCPUs, summing to 89 s.", "r²SCAN single point, 2 runs (14 atoms, spin-polarised): 13 s (588 k-points) and 23 s (686 k-points) on 16 vCPUs.", "r²SCAN relaxation (7 atoms, 9×9×9 k-mesh, spin-polarised, 5 steps): 14 s on 4 vCPUs (AMD EPYC).", "r²SCANh single point, 4 runs (spin-polarised): from 21 s (7 atoms, 256 k-points) to 1.7 min (14 atoms, 128 k-points) on 16 vCPUs, summing to 4.0 min.", "PBEsol+U single point, 4 runs (spin-polarised): from 1 s (7 atoms, 32 k-points) to 3 s (14 atoms, 16 k-points) on 4 vCPUs (AMD EPYC), summing to 8 s.", "PBEsol+U search for the lowest filling of the orbitals, 2 runs (spin-polarised, light settings): 2 s (7 atoms, 32 k-points) and 4 s (14 atoms, 16 k-points) on 4 vCPUs (AMD EPYC).", "r²SCANh relaxation, 2 runs (spin-polarised, 4 steps): 2.1 min (7 atoms, 256 k-points) and 5.6 min (14 atoms, 128 k-points) on 16 vCPUs.", "Together these used 3.4 vCPU-hours."]}}